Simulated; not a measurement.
{"formula": "Ba2FeSe3", "space_group": "Pnma", "property": "effective masses", "method": {"name": "r²SCAN+rVV10 without spin–orbit coupling or phonons, as the bare bands' conductivity masses, averaged over each edge's carriers at 300 K", "program": "The DFT code and BoltzTraP2 26.3.1"}, "notes": ["A carrier's mass is the harmonic mean over directions.", "The distance to the next band is the least at one k-point, among the states within 0.1 eV of the edge.", "The masses are averaged over magnetic domains.", "The moments are held in their order, which a real crystal may have lost at 300 K. Another order, even of nearly the same energy, can halve or double a heavy mass.", "The remaining notes are on the crystal's structure and ground state.", "r²SCAN's large moments can open a gap in a chalcogenide or pnictide of Fe, Co or Ni that is really a metal, as FeSe is, though a real gap may also be over twice as wide.", "r²SCAN+rVV10 can choose the wrong magnetic order, or give one to a crystal that really has none."], "caution": "Some of these results are doubtful; see the notes after them.", "values": {"electron_mass_mₑ": 15, "electron_masses_by_direction_mₑ": {"along b": 8.3, "along c": 22, "along a": 27}, "electron_density_of_states_mass_mₑ": 14, "effective_density_of_conduction_states_at_300_K_per_cm3": 1.3e+21, "distance_to_the_next_conduction_band_of_its_spin_eV": 0.0, "hole_mass_mₑ": 9.2, "hole_masses_by_direction_mₑ": {"along c": 5.6, "along a": 12, "along b": 15}, "hole_density_of_states_mass_mₑ": 6.8, "effective_density_of_valence_states_at_300_K_per_cm3": 4.5e+20, "distance_to_the_next_valence_band_of_its_spin_eV": 0.0}, "structure": {"cell": {"a": 12.573, "b": 4.394, "c": 12.773}, "sites": [["Ba", "4c", 0.0108, 0.25, 0.1754], ["Ba", "4c", 0.1758, 0.25, 0.5198], ["Fe", "4c", 0.2561, 0.25, 0.802], ["Se", "4c", 0.1327, 0.25, 0.9478], ["Se", "4c", 0.2733, 0.25, 0.2127], ["Se", "4c", 0.4419, 0.25, 0.8613]], "relaxed_in": "r²SCAN+rVV10", "starting_structure": "a calculated one from the Open Quantum Materials Database"}, "ground_state": {"method": "r²SCAN+rVV10", "program": "dft", "energy_above_hull_meV_per_atom": 15, "magnetic_order": "antiferromagnetic"}, "notes_on_the_results": {"notes": ["HSE06 puts a band edge in another valley, so the masses may differ from these.", "The gap of these bands, 0.77 eV, is well under HSE06's, 2.46, but HSE06 can overstate the gaps of such compounds, so either may be the nearer.", "The magnetic cell is twice as large as the crystal's primitive cell. That folds the bands, so the next band can be the same one, brought from another wavevector.", "The remaining notes are on the crystal's structure and ground state.", "An estimate puts this formula's other structure higher. It rests on a stored DFT result in the DFT code's r²SCAN, shifted by a fit to the scale of the DFT code's r²SCAN+rVV10. Only the shift depends on a structure that a learned potential relaxed."], "on_the_method": {"known_error": "We have no test on magnets or on bands as narrow as its electrons' and holes', whose masses depend strongly on the functional, and whose real carriers often hop as small polarons."}}, "run_times": {"this_property": ["r²SCAN+rVV10 single point with band energies, 8 runs (48 atoms, 36 k-points, spin-polarised): from 91 s (bands at 20 k-points) to 15 min (bands at 160 k-points) on 16 vCPUs, summing to 54 min.", "BoltzTraP2, band interpolation and Boltzmann transport (48 atoms, 28 bands, 251 irreducible k-points): 5 s on 4 vCPUs (AMD EPYC).", "Together these used 14 vCPU-hours."]}}